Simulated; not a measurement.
{"subject": "Segregation of Mn to the coincidence interface of Cu(111) with two sheets of graphene", "series": ["Guests at the coincidence interface of Cu(111) with two sheets of graphene, in which the guest changes", "Mn at the interfaces of Cu (fcc), in which the other material or the faces that meet changes"], "method": "Plane-wave PAW r²SCAN+rVV10, at a cutoff of 480 eV, with no spin–orbit coupling, zero-point energy or entropy. The periodic cell has 136 sites and one guest for every 0.66 nm² of the interface, 8.7 Å from its images. Its size is fixed, and its second interface, whose atoms are held, is 15.5 Å away across the Cu. The learned potential PET-OMAT proposed forms at the interface from 23 starts. r²SCAN+rVV10 relaxed 8 of those forms, mostly the likeliest to be lowest. The perfect crystal, in a cell of 108 sites, was searched likewise. The starts had the guest both on sites and in holes, and an atom that it replaces goes to the perfect crystal. A guest beside a vacancy wasn't tried, and a large one may lie lower there. Nor was it tried on the sites of the C or inside that, where it may lie lower. Relaxations ran to 0.015 eV/Å, looser than the program's default, on 6 k-points with a Gaussian smearing of 0.25 eV. Each energy is a single point on 36 k-points, at a smearing of 0.15 eV, with a search for lower electronic states, extrapolated to no smearing. In those the program solves a few k-points and interpolates to the rest, which isn't its default, and the search's trials take a coarser mesh. The other cells' meshes are about as dense. The other methods are such single points on r²SCAN+rVV10's lowest structures, scaled to their own volume of Cu: rev-vdW-DF2 (390 eV, lengths × 1.0138) and RPBE+D4 (390 eV, lengths × 0.998). Neighbours are an element's atoms up to 1.25 times as far as its nearest. A segregation energy is a form's energy less that of the guest's lowest form in the perfect crystal, so a negative one means that the interface binds it. Whether the guest would dissolve or precipitate isn't tested.", "known_errors": "In our tests on 6 cases at interfaces, twice the area moved the lowest segregation energy by 0.04 eV on average (8% of the mean size, and at most 0.11 eV), and the change in the work of separation by 0.07 eV on average (8% of the mean size, and at most 0.18 eV). Harder searches on other potentials found a form over 0.05 eV lower, in the bulk or at the interface, in none of 20 random cases, and on the faces in 4 of 20. None of those tests had a compound wire or SiO2. ", "lab_check": "Too few measurements could be compared to pass or fail our segregation energies at interfaces. Against the only one, a loosely measured enthalpy at Al's interface with Al₂O₃, r²SCAN bound the guest too weakly, by 57% of the measured size.", "clean_interface": {"method": "r²SCAN+rVV10", "surface_cells_of_wire_and_partner": [12, 13], "angle_between_their_shortest_lattice_vectors_deg": 16.1, "wire_strain_percent": 0, "partner_principal_strains_percent": [-1.5, -1.5], "wire_thickness_A": 15.5, "partner_thickness_A": 6.6, "wire_atoms_in_a_full_layer": 12, "wire_atoms_added_at_the_interface": 0, "wires_outer_layers": [{"atoms": 12, "spacing_from_the_partners_first_layer_A": 3.26}], "pairs_across_the_interface": {"Cu-C": {"shortest_A": 3.28}}, "work_of_separation_J_m2": 0.49, "work_of_parting_one_layer_within_the_wire_J_m2": 3.25, "found_by": "learned potentials' searches over translations and the number of the wire's atoms, with the lowest forms relaxed in r²SCAN+rVV10. The orientation and termination were chosen, and the interface was kept sharp."}, "doubts": ["Some of these results are doubtful; see the notes after them."], "in_the_perfect_crystal": [{"form": "in place of Cu", "r²SCAN+rVV10": {"site_without_the_guest": {"neighbours": "12 Cu at a mean 2.52 Å", "Voronoi_volume_A3": 11.3}, "guest_to_neighbours_A": {"Cu": [2.55, 2.55, 2.55, 2.55, 2.55, 2.55, 2.55, 2.55, 2.55, 2.55, 2.55, 2.55]}, "guest_Voronoi_volume_A3": 11.7, "largest_move_of_the_host_A": 0.03, "guest_Bader_charge_e": 0.7, "guest_Hirshfeld_moment_muB": 3.83}, "rev-vdW-DF2": {"guest_Hirshfeld_moment_muB": 3.53}, "RPBE+D4": {"guest_Hirshfeld_moment_muB": 3.48}}], "at_the_interface": [{"form": "in place of Cu, 1.6 Å from the plane", "such_places_per_nm2": 4.56, "r²SCAN+rVV10": {"site_without_the_guest": {"neighbours": "9 Cu at a mean 2.51 Å and 8 C at a mean 3.69 Å", "Voronoi_volume_A3": 14.2}, "guest_to_neighbours_A": {"Cu": [2.56, 2.56, 2.56, 2.57, 2.57, 2.57, 2.68, 2.68, 2.68], "C": [3.14, 3.15, 3.46, 3.47, 3.7, 3.71, 3.75, 3.76]}, "guest_Voronoi_volume_A3": 15.1, "largest_move_of_the_host_A": 0.05, "guest_Bader_charge_e": 0.71, "guest_Hirshfeld_moment_muB": 4.19, "segregation_energy_eV": -0.08}, "RPBE+D4": {"guest_Hirshfeld_moment_muB": 3.92}}, {"form": "in place of Cu, 1.6 Å from the plane", "such_places_per_nm2": 4.56, "r²SCAN+rVV10": {"site_without_the_guest": {"neighbours": "9 Cu at a mean 2.51 Å and 8 C at a mean 3.72 Å", "Voronoi_volume_A3": 14.2}, "guest_to_neighbours_A": {"Cu": [2.56, 2.56, 2.56, 2.56, 2.56, 2.57, 2.68, 2.68, 2.68], "C": [3.07, 3.23, 3.37, 3.53, 3.66, 3.78, 3.8]}, "guest_Voronoi_volume_A3": 15.1, "largest_move_of_the_host_A": 0.04, "guest_Bader_charge_e": 0.71, "guest_Hirshfeld_moment_muB": 4.19, "segregation_energy_eV": -0.08}}, {"form": "in place of Cu, 1.6 Å from the plane (the roomiest site)", "such_places_per_nm2": 4.56, "r²SCAN+rVV10": {"site_without_the_guest": {"neighbours": "9 Cu at a mean 2.51 Å and 8 C at a mean 3.72 Å", "Voronoi_volume_A3": 14.2}, "guest_to_neighbours_A": {"Cu": [2.56, 2.56, 2.57, 2.57, 2.57, 2.57, 2.68, 2.68, 2.69], "C": [3.05, 3.24, 3.34, 3.52, 3.66, 3.75]}, "guest_Voronoi_volume_A3": 15.1, "largest_move_of_the_host_A": 0.09, "guest_Bader_charge_e": 0.71, "guest_Hirshfeld_moment_muB": 4.19, "segregation_energy_eV": -0.08}}, {"form": "in place of Cu, 1.6 Å from the plane", "such_places_per_nm2": 4.56, "r²SCAN+rVV10": {"site_without_the_guest": {"neighbours": "9 Cu at a mean 2.51 Å and 8 C at a mean 3.70 Å", "Voronoi_volume_A3": 14.2}, "guest_to_neighbours_A": {"Cu": [2.56, 2.56, 2.56, 2.56, 2.56, 2.56, 2.67, 2.67, 2.68], "C": [3.24, 3.25, 3.39, 3.4, 3.54, 3.54, 3.91, 3.93]}, "guest_Voronoi_volume_A3": 15.1, "largest_move_of_the_host_A": 0.05, "guest_Bader_charge_e": 0.71, "guest_Hirshfeld_moment_muB": 4.19, "segregation_energy_eV": -0.08}}, {"form": "in place of Cu, 3.7 Å from the plane", "such_places_per_nm2": 4.56, "r²SCAN+rVV10": {"site_without_the_guest": {"neighbours": "12 Cu at a mean 2.51 Å", "Voronoi_volume_A3": 11.2}, "guest_to_neighbours_A": {"Cu": [2.52, 2.52, 2.52, 2.54, 2.54, 2.54, 2.54, 2.54, 2.54, 2.57, 2.57, 2.57]}, "guest_Voronoi_volume_A3": 11.6, "largest_move_of_the_host_A": 0.09, "guest_Bader_charge_e": 0.72, "guest_Hirshfeld_moment_muB": 3.84, "segregation_energy_eV": 0.01}}, {"form": "in place of Cu, 3.7 Å from the plane", "such_places_per_nm2": 4.56, "r²SCAN+rVV10": {"site_without_the_guest": {"neighbours": "12 Cu at a mean 2.51 Å", "Voronoi_volume_A3": 11.2}, "guest_to_neighbours_A": {"Cu": [2.52, 2.52, 2.53, 2.54, 2.54, 2.54, 2.54, 2.54, 2.54, 2.57, 2.57, 2.57]}, "guest_Voronoi_volume_A3": 11.6, "largest_move_of_the_host_A": 0.07, "guest_Bader_charge_e": 0.72, "guest_Hirshfeld_moment_muB": 3.84, "segregation_energy_eV": 0.01}}, {"form": "in place of Cu, 3.7 Å from the plane (the tightest site)", "such_places_per_nm2": 4.56, "r²SCAN+rVV10": {"site_without_the_guest": {"neighbours": "12 Cu at a mean 2.51 Å", "Voronoi_volume_A3": 11.2}, "guest_to_neighbours_A": {"Cu": [2.52, 2.52, 2.52, 2.54, 2.54, 2.54, 2.54, 2.54, 2.54, 2.57, 2.57, 2.57]}, "guest_Voronoi_volume_A3": 11.6, "largest_move_of_the_host_A": 0.1, "guest_Bader_charge_e": 0.72, "guest_Hirshfeld_moment_muB": 3.84, "segregation_energy_eV": 0.02}}], "lowest_form": {"segregation_energy_eV": {"r²SCAN+rVV10": -0.08, "RPBE+D4": -0.13}, "agreement": "The methods agree on the sign. In r²SCAN+rVV10 and RPBE+D4 the interface binds the guest. They span 0.05 eV, or 38% of the largest."}, "cohesion": {"method": "The cell is parted between its two materials by 13 Å of vacuum, with a dipole correction, and relaxed. The change in the work of separation is the guest's energy on the faces less that in its lowest form at the interface (Rice and Wang's measure), so a positive one strengthens it and a negative one embrittles it. This is ideal brittle parting, with no plasticity, and it matters only as far as the guest gathers there. r²SCAN+rVV10 relaxed 3 of the potential's forms on the faces. The two materials stay joined at the cell's second interface.", "lab_check": "This sort missed its lab check, of the sign of a guest's effect on adhesion. With the guest in the lowest form that counted on either face, r²SCAN (in some cases r²SCAN+rVV10) had the right sign in 12 of 13 cases where it lowers a measured adhesion, and in 6 of 11 where it raises one (3 of 11 before we found values on oxides' faces unsound, and stopped counting them). With the guest kept on the wire's face those were 9 of 13 and 9 of 11. Most of the measurements are loose, and a bare face can be far more reactive than a real one.", "doubts": ["Some of these results are doubtful; see the notes after them."], "with_the_guest_on_the_face_of_the_wire": {"form": "in place of Cu, 0.3 Å beyond the outermost plane of the face of Cu", "r²SCAN+rVV10": {"site_without_the_guest": {"neighbours": "9 Cu at a mean 2.51 Å"}, "guest_to_neighbours_A": {"Cu": [2.56, 2.56, 2.56, 2.56, 2.56, 2.56, 2.69, 2.69, 2.69]}, "largest_move_of_the_host_A": 0.05, "guest_Bader_charge_e": 0.68, "guest_Hirshfeld_moment_muB": 4.27, "change_in_work_function_eV": -0.06, "segregation_energy_eV": -0.14}, "rev-vdW-DF2": {"guest_Hirshfeld_moment_muB": 4.04}, "RPBE+D4": {"guest_Hirshfeld_moment_muB": 4.01}, "change_in_work_of_separation_eV_per_guest": {"r²SCAN+rVV10": -0.06, "RPBE+D4": -0.07}, "at_this_coverage": {"r²SCAN+rVV10": {"J_m2": -0.01, "percent_of_the_clean_work": -3.0}}, "agreement": "The methods agree on the sign. In r²SCAN+rVV10 and RPBE+D4 it lowers the work of separation of the interface. They span 0.01 eV, or 14% of the largest."}, "with_the_guest_on_the_face_of_the_other_material": {"form": "added, 2.0 Å beyond the outermost plane of the face of C", "r²SCAN+rVV10": {"guest_to_neighbours_A": {"C": [2.48, 2.48, 2.48, 2.48, 2.48, 2.49]}, "largest_move_of_the_host_A": 0.18, "guest_Bader_charge_e": 0.63, "guest_Hirshfeld_moment_muB": 5.45, "change_in_work_function_eV": -0.71, "segregation_energy_eV": 3.1}, "rev-vdW-DF2": {"guest_Hirshfeld_moment_muB": 5.25}, "RPBE+D4": {"guest_Hirshfeld_moment_muB": 5.26}, "change_in_work_of_separation_eV_per_guest": {"r²SCAN+rVV10": 3.18, "RPBE+D4": 3.11}, "at_this_coverage": {"r²SCAN+rVV10": {"J_m2": 0.77, "percent_of_the_clean_work": 157.9}}, "agreement": "The methods agree on the sign. In r²SCAN+rVV10 and RPBE+D4 it raises the work of this parting, which isn't the easiest. They span 0.07 eV, or 2% of the largest."}, "notes_on_the_results": {"doubts": ["In RPBE+D4, on the faces, the program questioned a state or an energy (dispersion_reference_change)."]}}, "structure": {"about": "The lowest form at the interface, relaxed in r²SCAN+rVV10, in Å, from the guest outwards. The interface is normal to z.", "cell": [[7.552, 4.36, 0.0], [-7.552, 4.36, 0.0], [0.0, 0.0, 22.1]], "atoms": "Mn 0.00 0.00 0.00; Cu 2.55 0.00 -0.24; Cu 1.27 2.21 -0.24; Cu -2.55 0.00 -0.25; Cu -1.28 2.21 -0.25; Cu 1.28 -2.21 -0.24; Cu -1.28 -2.21 -0.24; Cu 1.25 0.72 -2.25; Cu 0.00 -1.45 -2.25; Cu -1.26 0.72 -2.26; C 0.74 -0.25 3.04; C -0.23 0.76 3.05; C 0.36 -1.59 3.05; C -1.58 0.43 3.06; Cu 2.51 -1.45 -2.28; Cu 0.00 2.90 -2.28; Cu -2.52 -1.46 -2.28; C 2.10 0.09 3.05; C 0.16 2.10 3.05; C -1.00 -1.92 3.05; C -1.97 -0.92 3.06; C 2.49 1.43 3.05; C 1.52 2.44 3.05; C 1.32 -2.59 3.05; C -2.55 1.43 3.07; Cu 3.77 2.18 -0.24; Cu -3.78 2.18 -0.24; C 3.07 -0.92 3.05; C -0.81 3.11 3.06; Cu 3.78 0.73 -2.28; Cu -3.78 0.73 -2.28; Cu 1.25 -0.73 -4.31; Cu -0.01 1.45 -4.31; Cu -1.27 -0.73 -4.31; C 2.68 -2.26 3.06; C -2.16 2.77 3.06; C -1.39 -3.26 3.05; C -3.32 -1.25 3.06; Cu 5.03 0.00 -0.24; Cu -5.03 0.00 -0.24; C -3.90 1.10 3.06; Cu 2.51 1.45 -4.32; Cu -0.01 -2.91 -4.32; Cu -2.52 1.45 -4.32; C 3.84 1.77 3.05; C -4.29 -0.24 3.06; C 4.42 -0.58 3.06; Cu 5.03 -1.45 -2.28; Cu -5.03 -1.45 -2.28; C 4.81 0.76 3.05; Cu 1.25 3.63 -4.32; Cu 3.77 -0.73 -4.32; Cu -1.27 3.63 -4.32; Cu 2.51 -2.91 -4.32; Cu -3.78 -0.73 -4.32; Cu -0.01 0.00 -6.37; C -0.60 -0.57 6.33; C -0.21 0.77 6.34; C -5.65 -0.58 3.05; C 0.37 -1.57 6.33; C 1.15 1.11 6.34; C 1.73 -1.24 6.33; C 2.12 0.10 6.34; C -1.95 -0.90 6.34; C -1.18 1.78 6.34; Cu 6.29 0.72 -2.28; Cu -6.30 0.72 -2.28; Cu 5.03 1.45 -4.32; Cu 2.51 -0.01 -6.37; Cu 1.25 2.17 -6.37; Cu 1.25 -2.18 -6.37; Cu -1.27 2.17 -6.37; Cu -1.27 -2.18 -6.37; Cu -2.52 0.00 -6.37; C -0.01 -2.92 6.33; C 1.53 2.45 6.34; C -2.53 1.45 6.34; C -2.92 0.10 6.34; C -0.79 3.12 6.34; C -2.34 -2.24 6.33; C 0.57 3.46 6.33; C 3.47 0.44 6.34; C 2.70 -2.24 6.34; C -1.37 -3.25 6.33; C -6.62 0.43 3.05; Cu 7.55 0.00 -0.24; C 3.86 1.78 6.34; C -4.28 -0.23 6.34; Cu 3.77 2.17 -6.37; Cu -3.78 2.17 -6.37; C 7.13 0.09 3.05; C 4.44 -0.57 6.34; C 4.05 -1.91 6.34; C -4.66 -1.57 6.34; Cu 5.03 -0.01 -6.37; Cu -5.04 0.00 -6.37; C -5.24 0.77 6.33; Cu 1.25 0.72 -8.42; Cu -0.01 -1.46 -8.42; Cu -1.27 0.72 -8.42; C 5.79 -0.23 6.33; Cu 2.51 -1.46 -8.42; Cu -0.01 2.90 -8.42; Cu -2.53 -1.46 -8.42; C -6.60 0.44 6.33; Cu 3.77 0.72 -8.42; Cu 2.51 2.90 -8.42; Cu 1.25 -3.64 -8.42; Cu -2.52 2.90 -8.42; Cu -3.78 0.72 -8.42; Cu -0.02 -0.01 9.60; Cu 7.55 0.00 -6.37; Cu 2.50 -0.01 9.60; Cu 1.25 2.17 9.60; Cu -1.27 2.17 9.60; Cu -2.53 -0.01 9.60; Cu 1.24 -2.19 9.60; Cu -1.27 -2.19 9.60; Cu 6.28 0.72 -8.42; Cu 3.76 2.17 9.60; Cu 3.76 -2.19 9.60; Cu -0.01 4.35 9.60; Cu 1.24 -0.73 -10.47; Cu -0.01 1.45 -10.47; Cu -1.27 -0.73 -10.47; Cu 5.02 -0.01 9.60; Cu -5.05 -0.01 9.60; Cu 2.50 1.44 -10.47; Cu -0.01 -2.91 -10.47; Cu -2.53 1.45 -10.47; Cu 1.25 3.63 -10.47; Cu 3.76 -0.74 -10.47; Cu -1.27 3.63 -10.47; Cu -3.79 -0.74 -10.47; Cu 5.02 1.44 -10.47; Cu -5.05 1.45 -10.47"}, "notes_on_the_results": {"doubts": ["In rev-vdW-DF2, at the interface, there's no value. Another form or spin state lies over 0.05 eV below r²SCAN+rVV10's lowest there, in that method."]}, "run_times": ["r²SCAN+rVV10 stresses of the perfect crystal, for its lattice, in the DFT code (1 atoms): 5 s on 16 vCPUs (AMD EPYC).", "relaxations with the learned potential PET-OMAT, which propose the guest's sites, 3 runs (108 to 136 atoms): 81 to 168 s each on 16 vCPUs (AMD EPYC).", "r²SCAN+rVV10 relaxation, 16 runs (108 to 136 atoms): 179 to 6,642 s each on 8 vCPUs (AMD EPYC, Intel Xeon).", "r²SCAN+rVV10 single point, with a search for lower electronic states, in the DFT code, 10 runs (108 to 136 atoms): 355 to 1,723 s each on 16 vCPUs (AMD EPYC, Intel Xeon).", "rev-vdW-DF2 stresses of the perfect crystal, for its lattice, in the DFT code (1 atoms): 6 s on 16 vCPUs (AMD EPYC).", "rev-vdW-DF2 single point, with a search for lower electronic states, in the DFT code, 3 runs (108 to 136 atoms): 389 to 493 s each on 16 vCPUs (AMD EPYC).", "rev-vdW-DF2 single point, with a search for lower electronic states, in the DFT code (108 atoms): 363 s on 8 vCPUs (Intel Xeon).", "RPBE+D4 stresses of the perfect crystal, for its lattice, in the DFT code (1 atoms): 6 s on 16 vCPUs (AMD EPYC).", "RPBE+D4 single point, with a search for lower electronic states, in the DFT code, 3 runs (108 to 136 atoms): 312 to 390 s each on 16 vCPUs (AMD EPYC, Intel Xeon).", "RPBE+D4 single point, with a search for lower electronic states, in the DFT code (108 atoms): 469 s on 8 vCPUs (Intel Xeon).", "r²SCAN+rVV10 relaxation, 3 runs (136 to 137 atoms): 32 to 54 s each on one H200.", "r²SCAN+rVV10 single point, with a search for lower electronic states, in the DFT code, 3 runs (136 to 137 atoms): 46 to 58 s each on one H200.", "rev-vdW-DF2 single point, with a search for lower electronic states, in the DFT code, 3 runs (136 to 137 atoms): 26 to 40 s each on one H200.", "RPBE+D4 single point, with a search for lower electronic states, in the DFT code, 3 runs (136 to 137 atoms): 23 to 78 s each on one H200."]}